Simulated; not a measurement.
{"material": "amorphous Sn₃₉Zn₃₅Mg₂₆ oxide", "family": "amorphous oxide semiconductors", "design": {"base": "Zn", "second": "Mg", "second_percent": 26, "third": "Sn", "third_percent": 39, "fourth": null, "fourth_percent": 0}, "nominal_atomic_percent": {"Mg": 10.88, "O": 58.16, "Sn": 16.32, "Zn": 14.64}, "method": "One cell of this glass, which learned potentials quenched from the melt and DFT then relaxed. One cell's values scatter about the glass's. Springs kept the hot anions from pairing. So fast a quench leaves more disorder than a real glass has, and the composition may really crystallise or unmix. VASP then calculated the cells in r²SCAN+rVV10 at one k-point, without spin. A cell counts as relaxed if no force is over 0.15 eV/Å. A learned potential proposes how the ions follow a strain or a field, and directions in which it slides are pinned. That can leave one cell's modulus a fifth too high. The moduli are Voigt's averages, an upper bound. Neighbours are counted within 1.32 times the cation's usual distance to its three nearest anions, and their means are over the cations. The mean bond length averages each kind of bond's median. The formation energy is from the elements' crystals and molecules, whose runs had their own cutoff and k-meshes, with no correction. The electrons' responses are plain r²SCAN's. ε∞ is from our DFT code, by perturbation theory on a 3×3×3 mesh, with the cells as VASP had relaxed them. The ions' part of κ is VASP's, with Born charges from a finite field at one k-point. The spectrum is VASP's, of independent electrons on a 3×3×3 mesh, with the empty bands raised by HSE06's shift. Tauc's line is fitted where α is 30,000 to 200,000 per cm, and no gap is given where it ends well below the cells' lowest transitions. The index is at 633 nm, from our DFT code's ε∞, with that spectrum's dispersion.", "check_against_measurements": {"summary": "Against measurements on dense films and bulk glasses of oxides and oxynitrides, this method's mean error, and its root-mean-square error in a change, were: density 1% low and 5% (45 cases); Young's modulus 18% low and 21% (29 cases); index 1% high and 3% (34 cases); dielectric constant κ 3% low and 37% (76 cases); Tauc gap 13% low and 23% (31 cases, and 1 with no value). Over amorphous materials of all sorts, they were 1% high and 2% for 50 bond lengths, and 1% high and 13% for 53 coordination numbers. No formation energy or thermal conductivity was compared. Those cases had ε∞ from VASP's finite field at one k-point, so the index and κ with our DFT code's ε∞ haven't been compared with measurements.", "properties": {"density": {"bar": "met", "least_change_taken_as_resolved": "12%"}, "Young's modulus": {"bar": "missed, with an error in a change of 21% (23% among films), against a bar of 11% and 64% for predicting no change", "least_change_taken_as_resolved": "26%"}, "refractive index": {"bar": "missed, with an error in a change of 4.1% among films, against a bar of 3.5% and 19% for predicting no change", "least_change_taken_as_resolved": "7%"}, "dielectric constant κ": {"bar": "missed, with an error in a change of 37% (45% among films), against a bar of 15% and 90% for predicting no change", "least_change_taken_as_resolved": "57%"}, "mean bond length": {"bar": "missed, with an error in a change of 2.7% among films, against a bar of 2% and 22% for predicting no change", "least_change_taken_as_resolved": "4%"}, "mean coordination number": {"bar": "missed, with an error in a change of 13% (15% among films), against a bar of 10% and 69% for predicting no change", "least_change_taken_as_resolved": "17%"}}}, "atoms_in_the_cell": {"Mg": 11, "O": 58, "Sn": 16, "Zn": 15}, "density_g_per_cm3": 5.765, "youngs_modulus_gpa": 141.908, "mean_coordination": 5.19, "mean_bond_length_angstrom": 2.049, "formation_energy_ev_per_atom": -1.999, "static_dielectric_constant": 13.989, "refractive_index": 2.035, "bulk_modulus_gpa": 127.511, "shear_modulus_gpa": 53.977, "electronic_dielectric_constant": 3.976, "hse06_gap_between_levels_at_gamma_ev": 2.556, "failures": [], "structure_from_the_learned_potential": {"cubic_cell_side_angstrom": 10.572, "positions_angstrom": {"Mg": [[10.433, 9.537, 8.273], [0.549, 6.534, 7.688], [7.244, 3.314, 5.806], [10.277, 4.561, 0.645], [8.319, 9.757, 0.554], [0.862, 6.134, 3.123], [7.963, 2.546, 0.677], [9.651, 1.904, 8.82], [6.02, 5.903, 6.062], [3.059, 9.795, 10.222], [6.676, 8.543, 5.204]], "O": [[0.277, 2.29, 5.226], [3.756, 7.99, 9.67], [8.038, 7.684, 3.981], [9.156, 1.007, 0.108], [2.193, 9.59, 4.117], [6.363, 4.297, 7.394], [2.592, 10.568, 1.445], [3.574, 10.407, 8.372], [4.176, 2.763, 0.232], [8.412, 2.225, 4.339], [9.374, 3.673, 9.738], [1.653, 5.044, 6.969], [7.525, 6.228, 9.457], [3.013, 1.352, 5.435], [5.024, 10.378, 0.361], [5.841, 2.089, 5.067], [9.19, 8.645, 9.588], [5.065, 10.569, 3.208], [8.804, 3.778, 2.017], [5.293, 7.209, 4.68], [6.745, 3.568, 10.027], [1.735, 4.686, 10.346], [6.329, 2.129, 1.97], [6.923, 8.242, 0.576], [6.006, 1.548, 8.212], [8.73, 2.853, 7.053], [10.184, 4.938, 4.549], [3.336, 2.435, 2.824], [0.85, 2.337, 7.921], [6.014, 8.766, 8.501], [1.699, 7.325, 1.432], [1.335, 2.183, 0.145], [6.255, 5.612, 2.054], [7.447, 7.278, 6.576], [3.458, 2.936, 7.892], [1.192, 7.005, 9.401], [4.298, 7.863, 1.979], [9.711, 6.391, 1.131], [7.449, 10.518, 5.352], [0.06, 7.495, 4.287], [0.886, 4.268, 2.309], [9.48, 5.439, 7.253], [3.585, 5.143, 1.665], [1.192, 10.264, 6.93], [2.609, 6.413, 4.023], [10.168, 10.224, 4.7], [2.38, 7.812, 6.599], [0.328, 1.507, 2.672], [4.602, 5.371, 9.776], [1.034, 9.774, 9.971], [4.424, 4.707, 4.949], [10.141, 9.366, 1.61], [5.013, 9.563, 6.103], [4.509, 6.516, 7.226], [10.165, 8.018, 6.859], [7.644, 10.156, 2.439], [9.165, 0.313, 7.744], [7.497, 5.051, 4.97]], "Sn": [[2.886, 6.37, 10.534], [4.143, 8.476, 7.608], [10.102, 3.183, 3.486], [9.252, 0.999, 5.917], [2.42, 3.428, 1.288], [8.995, 6.56, 5.393], [0.115, 7.944, 0.234], [8.084, 4.549, 8.515], [5.163, 3.333, 8.801], [0.506, 0.549, 0.905], [6.893, 1.019, 3.606], [4.511, 6.253, 3.17], [3.09, 5.958, 5.907], [4.447, 1.211, 1.629], [0.903, 8.822, 5.519], [2.411, 1.198, 7.357]], "Zn": [[4.067, 2.845, 4.671], [1.845, 3.827, 8.648], [9.179, 9.083, 3.352], [10.546, 3.859, 6.442], [7.83, 6.619, 0.911], [5.421, 4.385, 0.812], [7.916, 7.903, 8.321], [5.826, 9.076, 1.885], [5.992, 0.68, 6.522], [5.739, 7.211, 9.831], [1.384, 0.891, 4.177], [2.64, 8.787, 2.408], [3.905, 10.22, 4.719], [7.6, 4.826, 3.129], [5.688, 10.545, 9.179]]}}, "structure_relaxed_by_dft": {"cubic_cell_side_angstrom": 10.549, "positions_angstrom": {"Mg": [[10.418, 9.515, 8.259], [0.54, 6.514, 7.669], [7.223, 3.305, 5.797], [10.255, 4.549, 0.642], [8.304, 9.736, 0.548], [0.84, 6.124, 3.106], [7.942, 2.535, 0.673], [9.624, 1.901, 8.802], [6.0, 5.886, 6.059], [3.063, 9.774, 10.201], [6.654, 8.529, 5.193]], "O": [[0.29, 2.289, 5.211], [3.756, 7.971, 9.65], [7.997, 7.663, 3.953], [9.137, 1.005, 0.101], [2.189, 9.563, 4.106], [6.346, 4.29, 7.374], [2.587, 10.542, 1.445], [3.565, 10.384, 8.353], [4.161, 2.747, 0.226], [8.393, 2.229, 4.331], [9.358, 3.665, 9.713], [1.645, 5.035, 6.94], [7.519, 6.22, 9.45], [3.014, 1.347, 5.421], [5.016, 10.347, 0.362], [5.825, 2.087, 5.054], [9.177, 8.628, 9.569], [5.061, 10.546, 3.203], [8.789, 3.76, 2.002], [5.254, 7.204, 4.685], [6.731, 3.553, 10.007], [1.726, 4.679, 10.33], [6.307, 2.141, 1.967], [6.92, 8.228, 0.581], [5.987, 1.556, 8.192], [8.707, 2.836, 7.039], [10.15, 4.933, 4.527], [3.318, 2.416, 2.825], [0.84, 2.335, 7.903], [6.011, 8.749, 8.473], [1.7, 7.297, 1.426], [1.325, 2.185, 0.145], [6.249, 5.598, 2.056], [7.427, 7.261, 6.556], [3.441, 2.938, 7.873], [1.199, 6.987, 9.372], [4.295, 7.84, 1.966], [9.697, 6.375, 1.149], [7.433, 10.495, 5.339], [0.046, 7.481, 4.276], [0.886, 4.255, 2.31], [9.458, 5.425, 7.236], [3.588, 5.123, 1.663], [1.173, 10.258, 6.91], [2.592, 6.401, 4.0], [10.139, 10.2, 4.684], [2.378, 7.81, 6.576], [0.323, 1.494, 2.665], [4.592, 5.344, 9.749], [1.043, 9.749, 9.947], [4.416, 4.703, 4.93], [10.121, 9.341, 1.604], [5.006, 9.539, 6.09], [4.493, 6.491, 7.219], [10.14, 8.001, 6.849], [7.634, 10.15, 2.424], [9.134, 0.302, 7.737], [7.469, 5.038, 4.965]], "Sn": [[2.889, 6.351, 10.511], [4.137, 8.455, 7.593], [10.081, 3.17, 3.478], [9.237, 0.991, 5.909], [2.417, 3.42, 1.288], [8.965, 6.542, 5.366], [0.118, 7.919, 0.232], [8.063, 4.546, 8.498], [5.143, 3.342, 8.784], [0.508, 0.543, 0.901], [6.882, 1.024, 3.598], [4.502, 6.236, 3.162], [3.08, 5.96, 5.882], [4.436, 1.206, 1.625], [0.896, 8.81, 5.504], [2.408, 1.201, 7.341]], "Zn": [[4.053, 2.845, 4.66], [1.83, 3.828, 8.63], [9.158, 9.055, 3.334], [10.524, 3.849, 6.428], [7.808, 6.596, 0.944], [5.42, 4.356, 0.826], [7.913, 7.892, 8.293], [5.819, 9.059, 1.891], [5.97, 0.68, 6.508], [5.74, 7.205, 9.815], [1.402, 0.896, 4.158], [2.63, 8.756, 2.406], [3.896, 10.184, 4.706], [7.591, 4.792, 3.124], [5.683, 10.527, 9.159]]}}, "run_times": ["r²SCAN response to a field in our DFT code, 4 runs (98 to 103 atoms): 26 to 42 s each on one H100."]}